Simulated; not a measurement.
{"material": "amorphous SiO₂/largely crystalline HfO₂ with an oxide layer of 75% Pr and 25% Gd", "family": "dipole layers between amorphous silica and largely crystalline hafnia", "design": {"dopant": "Pr", "codopant": "Gd", "share": 25}, "added_cations_1e14_per_cm2": {"Gd": 1.81, "Pr": 5.44}, "method": "Learned potentials made this structure. NEP89 quenched the two films, and PET-MAD relaxed them, and then, with every mass set to 25 u, melted the middle of the stack at 5000 K, held it at 3200 K for 4.5 ps, cooled it to 1400 K in 9 ps and then to 100 K, and relaxed it. r²SCAN in VASP at 420 eV (PAW, Γ point, dipole correction) then relaxed it for up to 12 steps, towards 0.12 eV/Å. Atoms tagged 0 stayed where the potentials put them, and those tagged 2 moved as one body. A threshold shift is the vacuum step of a blank, which is the same stack with a layer of HfO₂, less this stack's. The learned potential is poor for open 4f shells, so it melted Y in place of Gd, and only the DFT relaxation tells the two apart. There Gd is trivalent, with its 4f electrons held in the core, so their levels are left out of the gap. The learned potential is poor for open 4f shells, so it melted La in place of Pr, and only the DFT relaxation tells the two apart. There Pr is trivalent, with its 4f electrons held in the core, so their levels are left out of the gap. Our DFT code has no PAW file of Eu, Gd or Yb with 4f in the core, so VASP calculated these cells. The undoped ones are our DFT code's.", "check_against_measurements": "This method missed its check: for six elements, differences between mean shifts were 0.32 V off, where 0.25 was allowed and predicting no change gives 0.44. That supports a large change's direction, and not its size. The other quantities are unchecked. Measured with Gd alone, in other stacks: about −0.35 V from a cap of unknown dose, though +0.11 V without the gate's silicon overlayer (Caraveo-Frescas et al., Applied Physics Letters, 2012). No measured shift was compared for Pr.", "limits": "There is no silicon channel, gate metal or fixed charge, and the layer was put at the interface by hand. The potentials have no explicit long-range electrostatics. PET-MAD's energies favour large dipoles more than r²SCAN's do, so it probably exaggerates differences between layers. The slab's free faces can set its gap. The melt's height is fixed by an assumed volume for each oxide, which the added thickness mostly repeats.", "note": "This is one small glass. Its step scatters from glass to glass by 0.6 to 1.2 V, depending on the layer, so only the mean of many is a prediction. A state's shares are of its weight inside VASP's PAW spheres, and another division would give other shares.", "caution": "Some of these results are doubtful; see the notes after them.", "zero_of_the_shifts": "The blank only adds HfO₂ to HfO₂, which should shift nothing, yet its vacuum step lies 0.26 ± 0.05 V from that of the stack with no layer, for an unknown cause. So the zero of these shifts is unsure by about that much, and those from the blank were mostly more negative than the measured ones.", "threshold_shift_of_all_cells_V": {"mean": -0.551, "standard_error": 0.065, "cells": 128, "mean_from_the_stack_with_no_layer": -0.287}, "r2SCAN": {"vacuum_step_hafnia_less_silica_eV": -2.327, "slab_gap_eV": 3.496, "highest_filled_state_shares": {"O": 0.97, "Si": 0.01, "Hf": 0.0, "Pr": 0.02, "Gd": 0.0}, "lowest_empty_state_shares": {"O": 0.17, "Si": 0.0, "Hf": 0.83, "Pr": 0.0, "Gd": 0.0}, "threshold_shift_V": 0.431, "largest_force_left_eV_per_angstrom": 0.068, "dopants": {"Gd": {"effective_coordination_number": 5.88, "oxygen_bond_angstrom": 2.311, "share_of_its_oxygens_on_Si": 0.62, "share_of_its_oxygens_on_Hf": 0.46}, "Pr": {"effective_coordination_number": 5.66, "oxygen_bond_angstrom": 2.411, "share_of_its_oxygens_on_Si": 0.64, "share_of_its_oxygens_on_Hf": 0.43}}, "Si_O_Si_bridges": 38, "oxygens_on_one_Si": 20, "O_O_bonds": 0}, "structure_from_the_learned_potentials": {"cell_angstrom": [10.5, 10.5, 30.0], "elements": "O O O O Si Si O Si Si Si Si O O Si O O O O Si O O O Si O O O Si Si O Si Si Si Si O O O O Si O O O Si O Si O O O O Si O O O O O O Si Si O Si O O O O O Si O O O O Si O O Hf O O O O O O O O O O O O O O Hf O Hf O Hf O O Hf O O O O O Hf Hf O Hf O O O O O Hf O Hf Hf Hf O Hf O Hf O Hf O O O O O O Hf Hf Hf O Hf O O O Hf Hf Hf O O O O Hf Hf O O Pr O O Pr Pr O O O Pr O O Gd Gd O O Pr O Pr O", "tags": "11100110101111110100100100100100010101110111101110000011010011101010010111211112112221122211221212112121222222211222121212121112221211212112111211111111111111111111", "positions_angstrom": [[1.6, 3.59, 11.175], [3.103, 7.446, 15.282], [2.931, 5.178, 12.79], [1.158, 9.436, 7.541], [10.282, 9.322, 8.347], [6.681, 6.461, 12.957], [7.105, 10.196, 17.844], [3.871, 9.848, 6.855], [1.884, 3.837, 12.763], [7.702, 5.45, 6.806], [3.636, 0.271, 9.72], [3.765, 6.988, 10.93], [1.262, 6.172, 11.032], [2.181, 8.463, 14.379], [5.508, 8.18, 16.148], [0.621, 4.306, 13.65], [6.388, 6.367, 6.607], [2.182, 7.746, 12.93], [8.786, 3.986, 9.2], [4.925, 8.612, 6.685], [10.257, 4.56, 9.508], [4.45, 1.598, 9.176], [5.206, 7.167, 7.368], [9.928, 1.14, 11.084], [5.641, 7.363, 8.933], [8.546, 9.056, 5.767], [4.691, 7.037, 15.314], [4.771, 2.083, 7.663], [7.656, 3.997, 6.072], [1.184, 4.802, 10.152], [1.164, 9.407, 5.929], [3.706, 4.853, 8.263], [9.131, 0.048, 6.17], [4.789, 4.975, 9.524], [3.899, 6.18, 7.328], [7.975, 3.578, 10.476], [9.299, 10.493, 7.8], [8.611, 1.06, 12.065], [7.625, 1.779, 16.26], [5.376, 7.018, 13.828], [9.624, 7.906, 7.886], [0.707, 0.074, 10.97], [10.018, 7.642, 18.575], [6.022, 1.945, 15.928], [4.732, 9.973, 10.647], [0.422, 7.996, 5.521], [2.162, 0.6, 10.326], [6.185, 6.211, 11.382], [5.114, 6.464, 10.191], [3.931, 3.467, 7.431], [6.352, 2.299, 7.531], [4.395, 0.877, 6.62], [0.125, 0.099, 5.463], [2.744, 9.601, 5.67], [5.388, 2.913, 17.051], [5.694, 0.265, 11.691], [9.46, 7.758, 6.251], [8.806, 10.443, 13.233], [7.792, 2.586, 6.877], [8.871, 6.288, 6.031], [7.823, 7.543, 13.129], [8.351, 2.44, 12.879], [0.822, 8.53, 15.276], [8.246, 1.367, 5.888], [8.29, 0.516, 17.136], [8.867, 2.793, 8.089], [4.845, 1.637, 11.948], [2.251, 5.004, 8.962], [7.91, 5.144, 8.412], [2.557, 6.553, 11.933], [3.472, 9.816, 8.443], [0.125, 9.448, 9.916], [0.651, 2.134, 17.846], [9.229, 1.102, 18.339], [1.509, 9.487, 24.534], [7.131, 4.989, 13.398], [3.157, 9.505, 20.943], [1.472, 0.219, 18.092], [5.672, 6.392, 20.136], [6.751, 5.988, 24.536], [1.854, 7.581, 19.696], [0.443, 4.01, 18.889], [1.823, 7.736, 22.717], [9.566, 9.491, 24.484], [9.563, 5.996, 24.491], [8.448, 4.693, 18.593], [3.152, 2.335, 20.512], [5.604, 0.739, 24.105], [4.354, 4.246, 22.524], [8.196, 5.992, 23.015], [0.527, 9.777, 20.563], [4.897, 4.658, 20.632], [4.353, 0.739, 22.519], [7.079, 4.241, 22.721], [9.154, 6.09, 17.387], [7.078, 0.74, 22.72], [7.441, 7.212, 18.124], [4.309, 5.999, 24.482], [10.369, 5.249, 16.088], [5.648, 8.923, 19.696], [5.608, 4.24, 24.108], [7.257, 7.748, 19.944], [7.078, 7.74, 22.723], [9.425, 4.355, 20.311], [1.827, 0.739, 22.717], [9.606, 0.74, 22.53], [9.565, 2.49, 24.485], [6.752, 9.49, 24.536], [1.824, 4.242, 22.711], [2.941, 9.488, 23.0], [4.31, 9.491, 24.474], [9.464, 0.697, 20.398], [2.222, 0.506, 20.002], [0.361, 0.738, 24.112], [9.605, 4.242, 22.532], [5.603, 7.74, 24.109], [7.208, 0.689, 11.225], [0.362, 4.239, 24.112], [3.698, 8.302, 18.184], [0.359, 7.737, 24.115], [5.789, 3.275, 19.643], [1.508, 5.985, 24.535], [7.752, 5.544, 16.087], [1.508, 2.492, 24.528], [5.25, 0.489, 16.015], [5.682, 10.052, 13.141], [4.132, 2.535, 18.631], [2.944, 5.99, 23.003], [8.194, 9.49, 23.013], [4.311, 2.491, 24.473], [1.878, 5.436, 19.31], [6.752, 2.49, 24.532], [8.339, 6.149, 20.867], [8.582, 2.52, 20.87], [8.196, 2.49, 23.011], [10.492, 7.815, 20.542], [2.943, 2.492, 22.999], [3.765, 4.635, 18.922], [0.589, 1.761, 20.053], [9.606, 7.737, 22.53], [0.392, 5.775, 20.709], [3.926, 7.855, 20.186], [5.186, 9.622, 17.711], [4.353, 7.738, 22.521], [2.576, 2.668, 13.636], [6.326, 3.456, 11.867], [2.488, 2.852, 17.405], [3.22, 5.945, 20.928], [8.956, 3.976, 14.642], [6.11, 5.182, 17.6], [9.053, 10.086, 16.074], [4.047, 0.542, 18.665], [4.564, 5.564, 15.939], [0.281, 0.352, 14.509], [8.472, 9.276, 20.737], [5.75, 2.5, 14.463], [1.545, 8.352, 17.503], [4.081, 1.077, 13.94], [0.036, 2.302, 16.0], [1.021, 10.167, 12.467], [7.319, 9.152, 14.544], [2.747, 9.963, 14.511], [2.083, 4.703, 15.709], [1.833, 6.162, 17.507]]}, "structure_after_r2SCAN": {"cell_angstrom": [10.5, 10.5, 30.0], "elements": "O O O O Si Si O Si Si Si Si O O Si O O O O Si O O O Si O O O Si Si O Si Si Si Si O O O O Si O O O Si O Si O O O O Si O O O O O O Si Si O Si O O O O O Si O O O O Si O O Hf O O O O O O O O O O O O O O Hf O Hf O Hf O O Hf O O O O O Hf Hf O Hf O O O O O Hf O Hf Hf Hf O Hf O Hf O Hf O O O O O O Hf Hf Hf O Hf O O O Hf Hf Hf O O O O Hf Hf O O Pr O O Pr Pr O O O Pr O O Gd Gd O O Pr O Pr O", "tags": "11100110101111110100100100100100010101110111101110000011010011101010010111211112112221122211221212112121222222211222121212121112221211212112111211111111111111111111", "positions_angstrom": [[1.645, 3.666, 11.221], [3.215, 7.63, 15.242], [2.974, 5.322, 12.808], [1.158, 9.436, 7.541], [10.282, 9.322, 8.347], [6.775, 6.529, 12.918], [7.244, 10.412, 17.96], [3.871, 9.848, 6.855], [1.945, 3.98, 12.785], [7.702, 5.45, 6.806], [3.632, 0.282, 9.711], [3.798, 7.046, 10.894], [1.284, 6.233, 11.023], [2.239, 8.596, 14.321], [5.635, 8.357, 16.119], [0.679, 4.459, 13.66], [6.388, 6.367, 6.607], [2.265, 7.882, 12.878], [8.786, 3.986, 9.2], [4.925, 8.612, 6.685], [10.254, 4.567, 9.551], [4.45, 1.598, 9.176], [5.206, 7.167, 7.368], [9.94, 1.178, 11.032], [5.641, 7.363, 8.933], [8.546, 9.056, 5.767], [4.802, 7.197, 15.312], [4.771, 2.083, 7.663], [7.656, 3.997, 6.072], [1.19, 4.843, 10.158], [1.164, 9.407, 5.929], [3.706, 4.853, 8.263], [9.131, 0.048, 6.17], [4.787, 4.974, 9.526], [3.899, 6.18, 7.328], [7.972, 3.557, 10.465], [9.299, 10.493, 7.8], [8.66, 1.164, 12.052], [7.804, 1.948, 16.29], [5.51, 7.124, 13.839], [9.624, 7.906, 7.886], [0.708, 0.1, 10.952], [10.204, 7.782, 18.513], [6.214, 2.088, 15.896], [4.742, 10.044, 10.675], [0.422, 7.996, 5.521], [2.16, 0.612, 10.309], [6.176, 6.164, 11.399], [5.131, 6.454, 10.182], [3.931, 3.467, 7.431], [6.352, 2.299, 7.531], [4.395, 0.877, 6.62], [0.125, 0.099, 5.463], [2.744, 9.601, 5.67], [5.55, 3.108, 16.962], [5.681, 0.385, 11.698], [9.46, 7.758, 6.251], [8.829, 10.528, 13.209], [7.792, 2.586, 6.877], [8.871, 6.288, 6.031], [7.891, 7.649, 12.971], [8.515, 2.538, 12.91], [0.87, 8.597, 15.215], [8.246, 1.367, 5.888], [8.417, 0.634, 17.133], [8.867, 2.793, 8.089], [4.83, 1.756, 11.965], [2.251, 5.004, 8.962], [7.91, 5.144, 8.412], [2.587, 6.66, 11.896], [3.472, 9.816, 8.443], [0.123, 9.457, 9.921], [0.843, 2.235, 17.778], [9.461, 1.179, 18.274], [1.731, 9.61, 24.46], [7.27, 5.091, 13.423], [3.344, 9.624, 20.889], [1.686, 0.357, 18.042], [5.838, 6.489, 20.028], [6.974, 6.111, 24.463], [2.037, 7.69, 19.653], [0.625, 4.092, 18.864], [2.046, 7.859, 22.643], [9.789, 9.614, 24.41], [9.785, 6.118, 24.418], [8.626, 4.869, 18.55], [3.373, 2.479, 20.462], [5.826, 0.862, 24.032], [4.576, 4.369, 22.45], [8.418, 6.115, 22.941], [0.733, 9.9, 20.502], [5.052, 4.768, 20.554], [4.576, 0.862, 22.445], [7.301, 4.364, 22.647], [9.306, 6.256, 17.325], [7.3, 0.863, 22.647], [7.6, 7.379, 18.109], [4.532, 6.122, 24.408], [10.52, 5.316, 16.127], [5.809, 9.036, 19.7], [5.83, 4.363, 24.035], [7.418, 7.878, 19.93], [7.3, 7.863, 22.65], [9.604, 4.484, 20.239], [2.049, 0.862, 22.643], [9.828, 0.863, 22.457], [9.788, 2.613, 24.412], [6.974, 9.613, 24.463], [2.046, 4.365, 22.638], [3.164, 9.611, 22.927], [4.533, 9.614, 24.4], [9.684, 0.811, 20.33], [2.441, 0.643, 19.953], [0.583, 0.861, 24.038], [9.827, 4.365, 22.458], [5.825, 7.862, 24.036], [7.2, 0.857, 11.282], [0.584, 4.362, 24.039], [3.89, 8.449, 18.164], [0.581, 7.86, 24.041], [5.983, 3.463, 19.509], [1.73, 6.108, 24.461], [7.904, 5.723, 16.051], [1.73, 2.615, 24.454], [5.441, 0.636, 16.04], [5.682, 10.171, 13.153], [4.32, 2.686, 18.529], [3.166, 6.113, 22.93], [8.416, 9.613, 22.939], [4.533, 2.614, 24.399], [2.038, 5.545, 19.26], [6.974, 2.613, 24.459], [8.504, 6.277, 20.823], [8.809, 2.639, 20.812], [8.418, 2.613, 22.938], [10.684, 7.952, 20.461], [3.165, 2.614, 22.925], [3.907, 4.732, 18.873], [0.806, 1.86, 19.981], [9.828, 7.86, 22.457], [0.542, 5.911, 20.627], [4.097, 7.974, 20.136], [5.373, 9.774, 17.718], [4.575, 7.861, 22.447], [2.679, 2.893, 13.736], [6.438, 3.494, 11.98], [2.667, 2.976, 17.315], [3.401, 6.058, 20.876], [9.094, 4.095, 14.642], [6.281, 5.353, 17.608], [9.032, 10.137, 16.031], [4.226, 0.698, 18.637], [4.665, 5.751, 15.998], [0.263, 0.382, 14.509], [8.673, 9.398, 20.695], [5.954, 2.592, 14.409], [1.744, 8.48, 17.425], [4.126, 1.232, 13.998], [0.195, 2.344, 15.943], [1.02, 10.236, 12.466], [7.344, 9.221, 14.43], [2.745, 10.114, 14.534], [2.228, 4.802, 15.666], [2.01, 6.268, 17.48]]}, "notes_on_the_results": {"known_limit": "Where our DFT code holds a lanthanide's 4f shell in the core, it uses pslibrary's PAW files with an added f projector. That projector was set by agreement with VASP, so a repeat in VASP isn't wholly independent. "}, "run_times": ["melt and quench of 2 cells with the learned potential PET-MAD, 64 runs (164 atoms): 1,934 to 5,823 s each on 4 vCPUs (AMD EPYC, Intel Xeon).", "r²SCAN relaxation in VASP, 128 runs (164 atoms): 898 to 4,539 s each on 16 vCPUs (AMD EPYC, Intel Xeon).", "HSE06 single point in VASP, 4 runs (164 atoms): 1,324 to 2,390 s each on 16 vCPUs (AMD EPYC, Intel Xeon)."]}